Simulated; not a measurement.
{"formula": "In2GeSe", "space_group": "I-42d", "property": "point defect", "of": {"defect": "N on Ge's site"}, "method": {"name": "r²SCAN+rVV10 supercell at one k-point, searched from several starting structures in PBEsol, corrected for its size, and set against HSE06's band edges", "program": "VASP 6.6.1, with our DFT code for the band edges and the permittivity, and pydefect 0.10.1 for the correction", "known_error": "Twenty donors' levels were 0.15 eV from measured ones on average, but the seven deeper than 0.1 eV were 0.4 off and the worst 1.4; formation energies were 0.5 eV off for Schottky and Frenkel pairs, nearly all in halides, and a like calculation of neutral oxygen vacancies was 0.8 eV off."}, "notes": ["Charges from +1 to −1 were calculated, in a supercell of 48 atoms whose images lie 11.5 Å apart. There, at one mean-value k-point, away from Γ, VASP relaxed seven defect structures with PBEsol, and then, with r²SCAN+rVV10, the best at each charge that the defect held. A relaxation stops, often at its first step in the second functional, once it is predicted to gain under 4 meV more in the first or 8 meV in the second, and that gain is counted. One that runs out of steps may have up to 50 meV left. The size correction (after Kumagai and Oba) uses a static permittivity of 15.5 to 17.1 by axis, from our DFT code's perturbation theory with r²SCAN. That functional gives this crystal a direct gap of only 0.24 eV, so the permittivity is a rough one, from a coarse k-mesh that avoids the points of high symmetry.", "N₂ is taken as no richer than at 1000 K and 1 bar, and all else is at 0 K."], "caution": "Some of these results are doubtful; see the notes after them.", "structure": {"cell": {"a": 6.122, "c": 12.458}, "sites": [["In", "8d", 0.2283, 0.25, 0.125], ["Ge", "4a", 0, 0, 0], ["Se", "4b", 0, 0, 0.5]], "relaxed_in": "r²SCAN+rVV10", "starting_structure": "a calculated one from the Alexandria database"}, "values": {"host_band_gap_eV": 0.49, "stable_charges": [1, 0], "further_charges_may_be_stable": true, "transition_levels": [{"charges": "+1/0", "above_valence_band_eV": 0.48, "below_conduction_band_eV": 0.0, "kind": "shallow donor"}], "formation_energy_with_fermi_level_at_valence_band_top_eV": {"+1": 1.08, "0": 1.56}, "formation_energy_with_fermi_level_in_mid_gap_eV": 1.32, "growth_for_these_energies": {"favours_the_defect": "most", "chemical_potentials_from_elements_at_0_K_eV": {"N": -1.03, "Ge": 0.0}, "in_equilibrium_with": ["the phases into which the crystal would decompose, in its place", "elemental Ge", "N₂ gas at 1000 K and 1 bar"]}}, "ground_state": {"method": "r²SCAN+rVV10", "program": "our DFT code", "energy_above_hull_meV_per_atom": 15, "magnetic_order": "none"}, "notes_on_the_results": {"notes": ["Aligned by the mean electrostatic potential, HSE06's valence-band top lies 0.12 eV below r²SCAN+rVV10's, and its conduction-band bottom 0.15 eV above r²SCAN+rVV10's, whose gap is 0.21 eV with the supercell's settings. Unless it is said below, a deep level stays put while those edges move, so its depth changes by that edge's shift.", "The level (+1/0) is shallow: no deeper state of its electron was found by a search that began in PBEsol, and a hydrogen-like model with a calculated band mass of 0.053 free-electron masses binds it by under 0.01 eV.", "At a charge of +1, it has 4 In at 2.25 Å, where Ge had 4 In at 2.59 Å.", "These energies put the crystal 15 meV per atom above its competing phases of other formulas, which is within the functional's error, so it is taken as level with them, which narrows the chemical potentials' range or fixes them.", "At a charge of −1 the extra electrons spread widely from each of the search's usual starting structures that settled in PBEsol, whose conduction band lies too low. So two distorted starting structures were relaxed again at a k-point where that band lies 0.51 eV higher. The lowest structure that kept those electrons localised wasn't the best at that charge back at the usual k-point. A DX centre isn't ruled out.", "With the Fermi level at the valence-band top, the formation energy is 3.58 eV at a charge of −1. By these runs that charge is never stable, and in a larger cell the defect may not keep it.", "With so narrow a gap in r²SCAN the bands are far from parabolic, so the band mass is rough, and so is a shallow level's depth. Only the nearest neighbours are listed, so longer bonds may be left out.", "The remaining notes are on the crystal's structure and ground state.", "In r²SCAN+rVV10, a gap as narrow as this crystal's is often half the real one, or less."]}, "run_times": {"this_property": ["Our DFT code, r²SCAN single point, 2 runs (8 atoms): 6 s (36 k-points) and 12 s (200 k-points) on 4 vCPUs (AMD EPYC).", "Our DFT code, r²SCAN single point with band energies, 4 runs (8 atoms): from 7 s (75 k-points, bands at 4 k-points) to 19 s (5×5×5 k-mesh, bands at 70 k-points) on 4 vCPUs, summing to 47 s.", "Our DFT code, HSE06 single point with band energies, 2 runs (8 atoms, 75 k-points): 56 s (bands at 1 k-point) and 68 s (bands at 3 k-points) on 16 vCPUs (AMD EPYC).", "Our DFT code, r²SCAN DFPT permittivity and Born charges with their ground state (8 atoms, 32 k-points): 7.5 min on 4 vCPUs (Intel Xeon 6975P-C).", "Our DFT code, r²SCAN DFPT Γ-point phonons with their ground state (8 atoms, 32 k-points): 12 min on 4 vCPUs (Intel Xeon 6975P-C).", "pydefect, finite-size charge corrections, 8 runs: 2 to 3 s each on 4 vCPUs, summing to 19 s.", "Its runs, timed or not, include those on the perfect crystal, and any on an element, but not those behind its hull of competing phases."]}}